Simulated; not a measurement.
{"formula": "LiNiGeO4", "space_group": "Imma", "property": "electric field gradients and quadrupole couplings", "method": {"name": "r²SCAN+U (U = 2.4 eV on Ni)", "program": "our DFT code", "known_error": "In our tests on 74 crystals, none a known magnet or with a U, 83 quadrupole couplings lay typically 10% from the measured ones, but small ones can be far off, and in four salts with nearly degenerate d orbitals Fe's Mössbauer splittings were mostly 1.6 to 3 times too large."}, "notes": ["The gradients are for atoms at rest. Vzz is the tensor's principal value of largest size. A coupling is the size of eQVzz/h, for the isotope's tabulated quadrupole moment Q (Stone, IAEA, INDC(NDS)-0833, 2021). A site's number counts its element's sites in the structure's order.", "The gradient at Ni is less sure than the known error says. In our repeats of gradients over 0.3 × 10²¹ V/m² that passed our other checks, our DFT code's and VASP's sizes differed by over a quarter at 17 of 48 sites of Ni and 12 of 44 of Ir, against 4% of all others.", "The gradients are those of the magnetic state, whose order, uneven filling of the orbitals or slight distortion can give a site a gradient or an asymmetry that the structure's symmetry forbids. Where it makes a site's atoms differ, the largest is given. An NQR line leaves out the hyperfine field of that order, which would split it.", "The remaining notes are on the crystal's structure and ground state.", "In our tests on oxides, the gap in r²SCAN with a U missed measured ones by 0.5 eV on average, and was about as often too wide as too narrow.", "r²SCAN+U can choose the wrong magnetic order, or give one to a crystal that really has none."], "caution": "Some of these results are doubtful; see the notes after them.", "values": {"sites": {"Li": {"Vzz_1e21_V_per_m2": 0.067, "asymmetry": 0.12, "Vzz_axis": "along a", "isotope": "7Li", "quadrupole_coupling_size_MHz": 0.065, "highest_NQR_line_MHz": 0.033}, "Ni": {"Vzz_1e21_V_per_m2": -5.54, "asymmetry": 0.23, "isotope": "61Ni", "quadrupole_coupling_size_MHz": 21.7, "highest_NQR_line_MHz": 10.9}, "Ge": {"Vzz_1e21_V_per_m2": -3.99, "asymmetry": 0.75, "isotope": "73Ge", "quadrupole_coupling_size_MHz": 18.9, "highest_NQR_line_MHz": 3.0}, "O1": {"Vzz_1e21_V_per_m2": 5.23, "asymmetry": 0.85, "isotope": "17O", "quadrupole_coupling_size_MHz": 3.24, "highest_NQR_line_MHz": 0.878}, "O2": {"Vzz_1e21_V_per_m2": -5.51, "asymmetry": 0.14, "isotope": "17O", "quadrupole_coupling_size_MHz": 3.41, "highest_NQR_line_MHz": 1.02}}}, "structure": {"cell": {"a": 5.635, "b": 5.635, "c": 8.465}, "sites": [["Li", "4e", 0, 0.25, 0.6191], ["Ni", "4a", 0, 0, 0], ["Ge", "4c", 0.25, 0.25, 0.25], ["O", "8h", 0, 0.0261, 0.2487], ["O", "8i", 0.2237, 0.25, 0.0231]], "relaxed_in": "r²SCAN+U (U = 2.4 eV on Ni)", "starting_structure": "a calculated one, made by putting other elements into a structure from the Materials Project or the Crystallography Open Database and relaxing it with the learned potential PET-OMat"}, "ground_state": {"method": "r²SCAN+U", "program": "our DFT code", "energy_above_hull_meV_per_atom": 7, "magnetic_order": "ferromagnetic"}, "notes_on_the_results": {"notes": ["Where the asymmetry is near 1, Vzz's sign and axis say little.", "The remaining notes are on the crystal's structure and ground state.", "The electrons with a U may settle in several states, and this is the lowest that a search found in this cell."]}, "run_times": {"this_property": ["Our DFT code, r²SCAN+U single point with electric field gradients (14 atoms, 320 k-points, spin-polarised): 26 s on 16 vCPUs (Intel Xeon)."]}}